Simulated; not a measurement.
{"formula": "Sc2IrPt", "space_group": "Fm-3m", "property": "optical response and colour of a metal", "method": {"name": "r²SCAN", "program": "dft", "known_error": "In our tests on 21 metals, its reflectance near 633 nm missed the measured one by 4 percentage points in the median, but by 19 to 28 in copper, TiN and AuAl₂, and in an earlier test by 38 in VN."}, "notes": ["The spectrum is that of independent particles, without local fields or spin–orbit coupling. The free electrons' damping isn't calculated, but taken as 0.1 eV. The transitions between bands are smeared by 0.1 eV, and their lifetimes, which would smooth peaks and dips, are left out.", "A reflectance is a flat surface's at normal incidence, and the colour is that of its mirror reflection in daylight. They and ε are means over polarisations. The film is free-standing and has that mean ε, and the sunlight is AM1.5G. The sphere is far smaller than the wavelength, and a value for a range is a mean over photon energy. The dip is the lowest clear local minimum from 390 to 750 nm, and its place is only rough.", "The lowest plasmon is taken as the first energy at which ε₁ rises through zero with an ε₂ under 2, or under 5 if that zero is sharp. The strongest peak of energy loss can lie far higher. Over 8 eV ε₁ often grazes zero, so the plasmon can be many eV wide, and another zero could have counted. Its energy hasn't been tested against measurement."], "caution": "The crystal's structure or ground state is in some doubt; see the notes after the results.", "structure": {"cell": {"a": 6.499}, "sites": [["Sc", "8c", 0.25, 0.25, 0.25], ["Ir", "4a", 0, 0, 0], ["Pt", "4b", 0.5, 0.5, 0.5]], "relaxed_in": "r²SCAN", "starting_structure": "a calculated one from the Alexandria database"}, "values": {"unscreened_plasma_energy_of_free_electrons_eV": 6.51, "lowest_plasmon_eV": 12.15, "interband_onset_eV": null, "reflectance_percent": {"450 nm": 24, "550 nm": 48, "633 nm": 66, "650 nm": 68}, "permittivity_at_633_nm": {"ε1": -8.0, "ε2": 7.4}, "dip_in_reflectance": {"wavelength_nm": 460, "reflectance_percent": 23}, "interband_ε2": {"0.5 eV": 94, "0.75 eV": 38, "1 eV": 18, "1.25 eV": 13, "1.5 eV": 9.5, "2 eV": 6.4, "3 eV": 5.9, "5 eV": 16}, "plasmonic_quality_−ε1/ε2_at_633_nm": 1.1, "colour_CIELAB": {"L*": 75, "a*": 9, "b*": 31, "C*": 32}, "sunlight_absorbed_by_an_opaque_piece_percent": 35, "daylight_through_a_10_nm_film_percent": 55, "absorption_of_a_small_sphere_in_water_um2_per_um3": {"400 to 700 nm": 27, "700 to 1350 nm": 4.7}, "mean_interband_ε2_from_800_to_2500_nm": 28}, "ground_state": {"method": "r²SCAN", "program": "dft", "energy_above_hull_meV_per_atom": 35, "magnetic_order": "none"}, "notes_on_the_results": {"notes": ["The mean ε₁ first rises through zero at 2.49 eV, but with an ε₂ of 4.8 that is too damped to count as a plasmon. With such a loss a zero counts only if its width is under a fifth of its energy, and this one's width is 0.75 eV. The lowest zero that is sharp, or has little loss, is the plasmon at 12.15 eV.", "Up to 8 eV, the mean ε₂ of the transitions between bands has local peaks of 102 at 0.4 eV and 18 at 4.6 eV. It is already over 1 at 0.3 eV, the lowest energy that is looked at, so no onset is given. A clear window, in which it stays under 1 just above the plasmon, is looked for only where the plasmon lies under 5 eV.", "Between 0.5 and 5 eV, a small sphere of it in water absorbs with its most prominent peak at 2.31 eV, where its cross-section for each volume is 44 μm² per μm³ and ε is −2.3 + 5.3i. The sphere's plasmon needs ε₁ near −3.5 and a small ε₂.", "The remaining notes are on the crystal's structure and ground state.", "Another structure of this formula, one from Alexandria in space group P4/mmm, lies 21 meV per atom below the crystal."]}, "run_times": {"this_property": ["r²SCAN single point with independent-particle optics (4 atoms, 1,024 k-points, 72 bands, k·p interpolation between the k-points): 25 s on 4 vCPUs (Intel Xeon)."]}}